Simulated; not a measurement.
{"formula": "Mn3Cr3Sn2O16", "space_group": "Cm", "property": "magnetic ground state among collinear orders", "method": {"name": "r²SCAN+U (U = 1.7 eV on Mn and 1 eV on Cr)", "program": "dft", "known_error": "On oxides and halides with a U in our tests, it told rightly whether a magnet has a net moment or is an antiferromagnet in 158 of 184, missed measured ordered moments by 0.3 μB on average, and gave an order to 10 of 11 that really have none. Its competing phases and elements may have used any of our builds. Put on one zero, their energies agreed within 0.13 meV per atom in nine of ten, but about one magnetic run in fifty ended in another state."}, "notes": ["The moments are spins alone, and a site's is that within a sphere whose radius is about 0.4 of its atom's shortest bond.", "A label such as Mn1 counts that element's sites, in the structure's order.", "The values with spin–orbit coupling rest on a further run, with no atom moved and the spins started along c. All the others leave it out.", "In our tests on oxides, the gap in r²SCAN with a U missed measured ones by 0.5 eV on average, and was about as often too wide as too narrow."], "caution": "Some of these results are doubtful; see the notes after them.", "values": {"magnetic_order": "ferromagnetic", "kind_of_order_is_decided_in_this_method": false, "net_moment_μB_per_formula_unit": 15.0, "magnetisation_T": 0.65, "site_moments_μB": {"Mn1": 2.68, "Mn2": 2.67, "Cr1": 1.74, "Cr2": 1.75, "O2": 0.04, "O4": -0.09, "O6": -0.07, "O7": -0.11, "O8": 0.04, "O9": -0.06, "O10": -0.05, "O11": -0.08, "O12": -0.06}, "with_spin_orbit": {"sizes_of_spin_moments_μB": {"Mn": 2.67, "Cr": 1.75}, "net_spin_moment_μB_per_formula_unit": 15.0}, "without_it_on_the_same_k_points": {"sizes_of_spin_moments_μB": {"Mn": 2.67, "Cr": 1.75}, "net_spin_moment_μB_per_formula_unit": 15.0}, "list_of_orders": [{"order": "parallel spins", "energy_meV_per_magnetic_atom": 0}, {"order": "spins opposed in none of the Mn2–Mn2 pairs at 2.84 Å, none of the Cr1–Mn2 pairs at 2.88 Å, all of the Cr2–Mn2 pairs at 4.92 Å and none of the Cr1–Cr2 pairs at 4.94 Å", "energy_meV_per_magnetic_atom": 0.7}, {"order": "spins opposed in none of the Mn2–Mn2 pairs at 2.84 Å, none of the Cr1–Mn2 pairs at 2.88 Å, none of the Cr2–Mn2 pairs at 4.92 Å and all of the Cr1–Cr2 pairs at 4.94 Å", "energy_meV_per_magnetic_atom": 1.1}, {"order": "spins opposed in all of the Mn2–Mn2 pairs at 2.84 Å, half of the Cr1–Mn2 pairs at 2.88 Å, half of the Cr2–Mn2 pairs at 4.92 Å and none of the Cr1–Cr2 pairs at 4.94 Å", "energy_meV_per_magnetic_atom": 14.0}, {"order": "Cr opposed to Mn (spins opposed in none of the Mn2–Mn2 pairs at 2.84 Å, all of the Cr1–Mn2 pairs at 2.88 Å, all of the Cr2–Mn2 pairs at 4.92 Å and none of the Cr1–Cr2 pairs at 4.94 Å)", "energy_meV_per_magnetic_atom": 30}]}, "structure": {"cell": {"a": 9.97, "b": 5.731, "c": 9.358, "beta": 90.04}, "sites": [["Mn", "2a", 0, 0, 0], ["Mn", "4b", 0.0874, 0.2524, 0.4991], ["Cr", "2a", 0.3371, 0, 0.4922], ["Cr", "4b", 0.2513, 0.2499, 0.9949], ["Sn", "2a", 0.5048, 0, 0.7735], ["Sn", "2a", 0.8427, 0, 0.2755], ["O", "2a", 0.0142, 0, 0.3901], ["O", "2a", 0.1659, 0, 0.0985], ["O", "2a", 0.1691, 0, 0.5979], ["O", "2a", 0.3372, 0, 0.898], ["O", "2a", 0.5104, 0, 0.3921], ["O", "2a", 0.6546, 0, 0.6146], ["O", "2a", 0.695, 0, 0.1126], ["O", "2a", 0.8412, 0, 0.8904], ["O", "4b", 0.0919, 0.2437, 0.892], ["O", "4b", 0.2557, 0.2422, 0.3938], ["O", "4b", 0.4121, 0.2774, 0.1145], ["O", "4b", 0.432, 0.2219, 0.6127]], "relaxed_in": "r²SCAN+U (U = 1.7 eV on Mn and 1 eV on Cr)", "starting_structure": "a calculated one from the Alexandria database"}, "ground_state": {"method": "r²SCAN+U", "program": "dft", "energy_above_hull_meV_per_atom": 118}, "notes_on_the_results": {"notes": ["By their coarse meshes of k-points, the list's energies can be several meV off.", "The magnetic order is undecided, since the lowest states are too close to rank with confidence. One of them has opposed spins and no net moment, and the values are for another.", "This is the lowest state found from 46 collinear starts. The list's distances and energies, per Mn or Cr atom, are from rougher runs with fewer k-points, on the structure relaxed from parallel spins. With the full k-points, and relaxed only where that promised a gain, the best other state lies 0.7 meV per Mn or Cr atom higher. The list leaves out further states, from +1.8 up.", "The electrons with a U may settle in several states, and this is the lowest that a search found in this cell."]}}